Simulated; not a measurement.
{"formula": "ZrW2O8", "space_group": "P2_13", "property": "each d shell's own U and V, and the gap and moments with them", "method": {"name": "linear response for U and V in r²SCAN, starting from the crystal as relaxed in r²SCAN", "program": "dft", "settings": {"element": "W"}, "run_in": "r²SCAN+U+V", "as_run": ["The DFT code calculated U and V by linear response in r²SCAN, without spin and with no atom moved, and repeated that until they were self-consistent."], "by_quantity": ["band gap: r²SCAN with its own U and V"], "in_general": "U, the repulsion within a d shell, and V, that with the ligands' p shells, come from their occupations' response to shifted levels, self-consistently in r²SCAN, on the ground state's structure and magnetic order. A U belongs to its functional and orbitals, here the 2+ ions'. Gaps missed measured ones by 0.4 eV on average in chlorides, bromides and chalcogenides, and 1 in oxides. MnF₂'s is over 3 eV too narrow. The DFT code calculates the states, their responses and each U and V. Our own scripts take means, gaps and orbitals' shares from its outputs, and the middle of any V that it gives only as a range.", "caveats": ["U and V are calculated, but the orbitals on which they act were chosen here partly for giving gaps nearer to some measured ones, perhaps including this crystal's."]}, "notes": ["The DFT code calculated U and V by linear response in r²SCAN, without spin and with no atom moved, and repeated that until they were self-consistent."], "structure": {"cell": {"a": 9.21}, "sites": [["Zr", "4a", 0.2516, 0.2516, 0.2516], ["W", "4a", 0.5914, 0.5914, 0.5914], ["W", "4a", 0.8497, 0.8497, 0.8497], ["O", "4a", 0.484, 0.484, 0.484], ["O", "4a", 0.7409, 0.7409, 0.7409], ["O", "12b", 0.036, 0.8064, 0.8166], ["O", "12b", 0.0442, 0.3036, 0.188]], "relaxed_in": "r²SCAN", "starting_structure": "a measured one from the Crystallography Open Database"}, "values": {"mean_U_by_linear_response_in_r²SCAN_in_eV": 3.31, "mean_V_to_the_ligands_by_linear_response_in_r²SCAN_in_eV": 0.94, "band_gap_by_r²SCAN+U+V_in_eV": 4.94, "band_gap_by_r²SCAN+U_with_its_own_U_and_no_V_in_eV": 4.65, "largest_moment_of_an_atom_by_r²SCAN+U+V_in_μB": 0}, "notes_on_the_results": {"notes": ["U: W1 3.37, W2 3.24 and Zr 4.29 eV. V: W–O 0.72 eV at 1.71 Å and 1.10 eV at 2.39 Å, with 0.79 to 1.00 eV at lengths between; Zr–O 1.53 eV at 2.05 Å and 1.57 eV at 2.11 Å.", "Raising the d levels of one W atom drives electrons out of its shell at 0.387 per eV with the potential held, and at 0.165 once the other electrons have responded. U is roughly the difference of those two rates' reciprocals.", "Occupations of the natural d orbitals, out of 1: W1, 3.56 electrons, 0.39, 0.35 × 4 of each spin; W2, 3.57 electrons, 0.38, 0.36 × 2, 0.34 × 2 of each spin; Zr, 1.71 electrons, 0.24 × 2, 0.12 × 3 of each spin.", "Band gap: U and V give 4.94 eV, the same U alone gives 4.65 eV, and plain r²SCAN gives 4.16 eV.", "Within 0.3 eV of the k-mesh's band edges, the valence band is 97% O p, and the conduction band 49% W d, 29% Zr d and 18% O p. Here d is counted on the 2+ ions' orbitals."]}, "run_times": {"this_calculation": ["r²SCAN+U+V self-consistent Hubbard parameters by DFPT with ground states and bands (44 atoms, 2×2×2 k-mesh, 1×1×1 q-mesh): 9.4 min on 32 vCPUs (AMD EPYC)."]}}